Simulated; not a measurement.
{"formula": "Zr2Ni", "space_group": "I4/mcm", "property": "relaxed structure and ground state", "method": {"name": "PBEsol", "program": "dft", "in_general": "The crystal is relaxed with density functional theory in a plane-wave PAW code, using PBEsol, a GGA functional, with spin. DFT starts from a learned potential's guess (PET-MAD or PET-OMat) where that lies near the starting structure, and from the starting structure too where the guess goes far. A few collinear magnetic orders are tried wherever a moment survives, and the relaxation keeps the starting symmetry unless such an order lowers it. All this is at 0 K, for perfectly ordered crystals, without zero-point energy, spin–orbit coupling, a Hubbard U or long-range dispersion forces."}, "structure": {"cell": {"a": 6.423, "c": 5.144}, "sites": [["Zr", "8h", 0.163, 0.663, 0], ["Ni", "4a", 0, 0, 0.25]], "relaxed_in": "PBEsol", "starting_structure": "a measured one from the Crystallography Open Database", "before_relaxation": {"space_group": "I4/mcm", "cell": {"a": 6.487, "c": 5.266}, "sites": [["Zr", "8h", 0.1641, 0.6641, 0], ["Ni", "4a", 0, 0, 0.25]]}}, "values": {"volume_Å3_per_atom": 17.68, "density_g_per_cm3": 7.55, "formation_energy_eV_per_atom": -0.35, "band_gap_eV": 0.0, "magnetic_order": "none"}, "measured": ["Measured at an unlisted temperature: a = 6.487 Å and c = 5.266 Å (Zeitschrift für Physikalische Chemie (Frankfurt Am Main) 163, 219, 1989; COD 1539772). The relaxed volume is 4.2% smaller. In the measured cell, the relaxed fractional coordinates put every atom within 0.01 Å of its measured place."], "notes_on_the_results": {"notes": ["Relaxed Zr₂Ni: space group I4/mcm, 6 atoms in the primitive cell, 17.68 Å³ per atom, 7.55 g/cm³", "Neighbours: Zr has 4 Ni at 2.73 Å and 11 Zr at 2.96 to 3.40 Å. Ni has 2 Ni at 2.57 Å and 8 Zr at 2.73 Å.", "Formation energy: −0.350 eV per atom, from hcp Zr (space group P6_3/mmc) and ferromagnetic fcc Ni (space group Fm-3m).", "Magnetism: no moments. No lower state came from starting with parallel or opposed spins.", "Band gap (PBEsol): none, so it is a metal. The density of states at the Fermi level, averaged over about 0.1 eV, is 1.06 per eV per atom."]}, "run_times": {"this_calculation": ["PBEsol single point, 17 runs: from 3 s (6 atoms, 7×7×7 k-mesh, light settings) to 76 s (12 atoms, 160 k-points, spin-polarised, light settings) on 4 vCPUs, summing to 10 min.", "PBEsol relaxation, 2 runs (6 atoms): 31 s (7×7×7 k-mesh, 6 steps) and 41 s (864 k-points, 5 steps) on 4 vCPUs (Intel Xeon).", "PBEsol single point with band energies (6 atoms, 8×8×8 k-mesh, bands at 216 k-points): 14 s on 4 vCPUs (Intel Xeon).", "Together these used 46 vCPU-minutes."]}}